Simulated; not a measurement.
{"formula": "CsRbYb2P2", "space_group": "P4mm", "property": "refractive index and optical absorption", "method": {"name": "r²SCAN+rVV10 by independent particles, moved to HSE06's gap, without excitons, local fields, phonons or spin–orbit coupling", "program": "dft", "known_error": "We have no test on compounds of ytterbium, and in our tests on 54 other crystals with direct gaps over 1.2 eV, it missed the refractive index measured below the gap by 3% on average."}, "notes": ["The onsets share the error of HSE06's gap. In our tests on two compounds of divalent ytterbium, HSE06's gap without spin–orbit coupling was 0.3 and 0.85 eV narrower than the measured one.", "HSE06 puts ytterbium's filled 4f levels too high, so a gap that starts from them is too narrow, and far too narrow with the coupling.", "The remaining notes are on the crystal's structure and ground state.", "r²SCAN binds trivalent Yb too weakly, by about 0.6 eV for each Yb atom beyond its usual error, and divalent YbCl₂ by 0.4, in our tests against measurement.", "r²SCAN puts ytterbium's filled 4f states too high, so the real gap may be much wider than r²SCAN's.", "With spin–orbit coupling a gap in r²SCAN+rVV10 is usually too narrow, so it needn't be nearer the real one than the gap without."], "caution": "Some of these results are doubtful; see the notes after them.", "values": {"refractive_index_at_long_wavelengths": 2.61, "electronic_permittivity": 6.82, "refractive_index_at_589_nm": 3.25, "refractive_index_at_589_nm_by_polarisation": {"across c": 3.32, "along c": 3.12}, "birefringence_at_long_wavelengths": 0.063, "birefringence_at_589_nm": 0.198, "abbe_number": null, "onset_of_direct_absorption_at_1_per_μm_eV": 1.66, "onset_above_band_gap_eV": 0.15, "onset_of_direct_absorption_at_10_per_μm_eV": 1.8, "direct_absorption_at_589_nm_per_μm": 18, "efficiency_of_an_ideal_solar_cell_0.5_μm_thick_by_direct_absorption_percent": 26.5}, "structure": {"cell": {"a": 4.954, "c": 7.945}, "sites": [["Cs", "1a", 0, 0, 0], ["Rb", "1b", 0.5, 0.5, 0.2464], ["Yb", "2c", 0.5, 0, 0.6214], ["P", "1a", 0, 0, 0.4483], ["P", "1b", 0.5, 0.5, 0.7971]], "relaxed_in": "r²SCAN+rVV10", "starting_structure": "a calculated one from the Open Quantum Materials Database"}, "ground_state": {"method": "r²SCAN+rVV10", "program": "dft", "energy_above_hull_meV_per_atom": 48, "magnetic_order": "none"}, "notes_on_the_results": {"notes": ["The shift to HSE06's gap, of 1.49 eV, is probably set by d or f levels. It would then be false for the other transitions, and this spectrum far from the real one.", "Every transition is moved up by 1.49 eV, which makes the least direct gap 1.64 eV, as in HSE06. The band gap in HSE06 is 1.51 eV, and without phonons nothing is absorbed between the two.", "The transition across r²SCAN+rVV10's least direct gap, at Γ, is weak: its Kane energy 2|p|²/m is 0.02 eV, as a mean over polarisations (0.01 across c and 0.03 along c). That is summed over the 7 transitions within about 0.03 eV of the lowest. The first transition at that point whose mean Kane energy is 1 eV or more lies 2.09 eV higher.", "The polarisations' onsets lie close together: their spread, from where one reaches 1 per μm to where all do, is 0.02 eV.", "Up to 9 eV, the mean ε₂, smoothed by 0.1 eV, has peaks of 7.9 at 2.3 eV, 7.5 at 5.4 eV and 9.1 at 6.3 eV.", "Light of 589 nm lies above the direct gap, so the index there is the real part of a complex one, which we haven't tested and which can change fast with the wavelength. The mean index doesn't rise from 656 nm to 486, where it is 3.24 and 2.25, so it has no Abbe number.", "Sunlight (AM1.5G) offers 28.6 mA/cm² above the band gap of 1.51 eV, of which a film 500 nm thick on a mirror, with no reflection at its front, absorbs 23.8 by direct transitions. With only the radiative loss of a perfect absorber with that gap, a film's efficiency would be 26.5%. That is as uncertain as the absorption near the edge.", "The shift exceeds the gap that it corrects, so the strength of the absorption near the edge is uncertain. r²SCAN+rVV10 misplaces the f levels of Yb, so the transitions from or to them are unreliable.", "Spin–orbit coupling, which is left out, narrows the least direct gap by 0.52 eV, and may move the onsets by as much. A solar cell's efficiency could be far from this one.", "The remaining notes are on the crystal's structure and ground state.", "Spin–orbit coupling takes the ground state's density of states at the Fermi level from 0.00 to 10.44 per eV per atom."]}, "run_times": {"this_property": ["HSE06 single point with band energies (6 atoms, 72 k-points, bands at 4 k-points): 41 s on 16 vCPUs (AMD EPYC).", "r²SCAN+rVV10 single point with independent-particle optics (6 atoms, 150 k-points, 75-point k-mesh for the optics, 83 bands, k·p interpolation between the k-points): 81 s on 4 vCPUs (Intel Xeon).", "r²SCAN+rVV10 single point with independent-particle optics (6 atoms, 150 k-points, 1 k-point for the optics, 19 empty bands): 56 s on 4 vCPUs (Intel Xeon).", "Together these used 20 vCPU-minutes."]}}